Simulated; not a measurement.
{"formula": "Mg6RhAg5", "space_group": "Immm", "property": "optical response and colour of a metal", "method": {"name": "r²SCAN", "program": "dft", "known_error": "In our tests on 21 metals, its reflectance near 633 nm missed the measured one by 4 percentage points in the median, but by 19 to 28 in copper, TiN and AuAl₂, and in an earlier test by 38 in VN."}, "notes": ["The spectrum is that of independent particles, without local fields or spin–orbit coupling. The free electrons' damping isn't calculated, but taken as 0.1 eV. The transitions between bands are smeared by 0.1 eV, and their lifetimes, which would smooth peaks and dips, are left out.", "A reflectance is a flat surface's at normal incidence, and the colour is that of its mirror reflection in daylight. They and ε are means over polarisations. The film is free-standing and has that mean ε, and the sunlight is AM1.5G. The sphere is far smaller than the wavelength, and a value for a range is a mean over photon energy. The dip is the lowest clear local minimum from 390 to 750 nm, and its place is only rough.", "r²SCAN puts the filled d bands of Ag too high, so any transitions from them begin too low, in a true metal by some tenths of an eV.", "The lowest plasmon is taken as the first energy at which ε₁ rises through zero with an ε₂ under 2, or under 5 if that zero is sharp. The strongest peak of energy loss can lie far higher. Over 8 eV ε₁ often grazes zero, so the plasmon can be many eV wide, and another zero could have counted. Its energy hasn't been tested against measurement."], "values": {"unscreened_plasma_energy_of_free_electrons_eV": 6.46, "least_unscreened_plasma_energy_over_polarisations_eV": 5.85, "polarisation_of_plasmon_and_onset": "along b", "lowest_plasmon_eV": 8.67, "interband_onset_eV": null, "reflectance_percent": {"450 nm": 72, "550 nm": 62, "633 nm": 70, "650 nm": 72}, "permittivity_at_633_nm": {"ε1": -11, "ε2": 11}, "dip_in_reflectance": {"wavelength_nm": 550, "reflectance_percent": 62}, "interband_ε2": {"0.5 eV": 124, "0.75 eV": 47, "1 eV": 23, "1.25 eV": 13, "1.5 eV": 8.9, "2 eV": 10, "3 eV": 6.0, "5 eV": 3.4}, "plasmonic_quality_−ε1/ε2_at_633_nm": 1.1, "colour_CIELAB": {"L*": 84, "a*": 5, "b*": -6, "C*": 7}, "sunlight_absorbed_by_an_opaque_piece_percent": 21, "daylight_through_a_10_nm_film_percent": 30, "width_of_hyperbolic_range_eV": 0.0, "absorption_of_a_small_sphere_in_water_um2_per_um3": {"400 to 700 nm": 18, "700 to 1350 nm": 2.5}, "mean_interband_ε2_from_800_to_2500_nm": 34}, "structure": {"cell": {"a": 4.607, "b": 6.551, "c": 13.852}, "sites": [["Mg", "4g", 0, 0.2339, 0], ["Mg", "8l", 0, 0.2578, 0.3401], ["Rh", "2b", 0, 0.5, 0.5], ["Ag", "2c", 0.5, 0.5, 0], ["Ag", "4i", 0, 0, 0.1711], ["Ag", "4j", 0.5, 0, 0.3314]], "relaxed_in": "r²SCAN", "starting_structure": "a calculated one from the Alexandria database"}, "ground_state": {"method": "r²SCAN", "program": "dft", "energy_above_hull_meV_per_atom": 10, "magnetic_order": "none"}, "notes_on_the_results": {"notes": ["The free electrons' plasma energy is 6.46 eV (6.6 along a, 6.9 along b and 5.8 along c). The plasmon is given for light polarised along b, where the crystal conducts best. With the transitions between bands, the lowest plasmon lies at 8.67 eV, where that polarisation's ε₁ rises through zero and ε₂, with the free electrons' part, is 1.5.", "Up to 8 eV, the mean ε₂ of the transitions between bands has local peaks of 14 at 2.4 eV and 3.9 at 4.7 eV. For light polarised along b, the ε₂ of the transitions between bands is already over 1 at 0.3 eV, the lowest energy that is looked at, so no onset is given. A clear window, in which it stays under 1 just above the plasmon, is looked for only where the plasmon lies under 5 eV.", "At 633 nm, depending on the polarisation, it reflects 70% along a, 67% along b and 72% along c, a contrast of 5 points.", "Between 0.5 and 5 eV, a small sphere of it in water absorbs with its most prominent peak at 3.97 eV, where its cross-section for each volume is 158 μm² per μm³ and ε is −3.5 + 2.6i for the polarisation that absorbs most. The sphere's plasmon needs ε₁ near −3.5 and a small ε₂.", "The remaining notes are on the crystal's structure and ground state.", "The crystal's relaxation began in space group C2/m with 12 atoms in the primitive cell, and ended within 0.03 Å of the higher symmetry of space group Immm."]}, "run_times": {"this_property": ["r²SCAN single point with independent-particle optics (12 atoms, 320 k-points, 160-point k-mesh for the optics, 156 bands, k·p interpolation between the k-points): 1.8 min on 4 vCPUs (AMD EPYC)."]}}